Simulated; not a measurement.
{"formula": "C16H15NO5S", "space_group": "P-1", "property": "refractive index and optical absorption", "method": {"name": "r²SCAN+rVV10 by independent particles, moved to HSE06's gap, without excitons, local fields, phonons or spin–orbit coupling", "program": "dft", "known_error": "In our tests on three crystals of molecules or rare-gas atoms the refractive index was 6 to 9% too high, partly because their relaxed cells are denser than the measured ones."}, "notes": ["Local fields, which are strong in a molecule or a molecular ion, would lower the index most along its bonds, and can halve the birefringence, though they hardly changed a carbonate's.", "The onsets rest on HSE06's gap, which is too narrow in such crystals, and leave out excitons, which lower a real edge and so take back much of that error, or reverse it. In our two tests, that gap lay 0.3 and 0.4 eV above the measured edge of absorption.", "Coordinates of k are in the reciprocal axes of the conventional cell.", "The remaining notes are on the crystal's structure and ground state.", "In a crystal of molecules, the gap in r²SCAN+rVV10 was typically 35 to 45% narrower than by G₀W₀ in our tests."], "values": {"refractive_index_at_long_wavelengths": 1.76, "electronic_permittivity": 3.11, "refractive_index_at_589_nm": 1.82, "refractive_index_at_589_nm_by_polarisation": {"at 40° from c": 1.69, "at 30° from a": 1.83, "at 39° from b": 1.93}, "birefringence_at_long_wavelengths": 0.216, "birefringence_at_589_nm": 0.242, "abbe_number": 18, "onset_of_direct_absorption_at_1_per_μm_eV": 3.67, "onset_above_band_gap_eV": 0.01, "onset_of_direct_absorption_at_10_per_μm_eV": 3.68, "direct_absorption_at_589_nm_per_μm": 0, "efficiency_of_an_ideal_solar_cell_0.5_μm_thick_by_direct_absorption_percent": 0.6}, "structure": {"cell": {"a": 8.552, "b": 8.817, "c": 11.153, "alpha": 77.77, "beta": 87.45, "gamma": 63.59}, "sites": [["C", "2i", 0.0309, 0.0577, 0.282], ["C", "2i", 0.0578, 0.1944, 0.3009], ["C", "2i", 0.1116, 0.896, 0.3629], ["C", "2i", 0.1605, 0.1752, 0.4017], ["C", "2i", 0.2244, 0.8711, 0.4618], ["C", "2i", 0.2421, 0.0157, 0.4824], ["C", "2i", 0.2377, 0.3744, 0.9974], ["C", "2i", 0.2741, 0.6809, 0.1501], ["C", "2i", 0.2813, 0.8196, 0.067], ["C", "2i", 0.3326, 0.0021, 0.598], ["C", "2i", 0.336, 0.6955, 0.5313], ["C", "2i", 0.4077, 0.3562, 0.9451], ["C", "2i", 0.4316, 0.146, 0.7076], ["C", "2i", 0.4192, 0.493, 0.8617], ["C", "2i", 0.4228, 0.524, 0.1858], ["C", "2i", 0.4403, 0.7993, 0.0195], ["H", "2i", -0.0065, 0.3205, 0.2399], ["H", "2i", 0.0566, 0.925, 0.7924], ["H", "2i", 0.1446, 0.6494, 0.4179], ["H", "2i", 0.1715, 0.2861, 0.4191], ["H", "2i", 0.1385, 0.5092, 0.9772], ["H", "2i", 0.1886, 0.2984, 0.9591], ["H", "2i", 0.1644, 0.9397, 0.0377], ["H", "2i", 0.253, 0.3278, 0.097], ["H", "2i", 0.3044, 0.6165, 0.8352], ["H", "2i", 0.3385, 0.1461, 0.7775], ["H", "2i", 0.4146, 0.4148, 0.2468], ["H", "2i", 0.459, 0.6776, 0.572], ["H", "2i", 0.4409, 0.2677, 0.6884], ["H", "2i", 0.4456, 0.9048, 0.9516], ["H", "2i", 0.4412, 0.9643, 0.2635], ["O", "2i", 0.0643, 0.1498, 0.8626], ["O", "2i", 0.0721, 0.5414, 0.2486], ["O", "2i", 0.3054, 0.5705, 0.539], ["O", "2i", 0.3654, 0.8862, 0.6887], ["O", "2i", 0.3675, 0.1367, 0.5931], ["N", "2i", 0.081, 0.7574, 0.349], ["S", "2i", 0.0758, 0.7061, 0.2149]], "relaxed_in": "r²SCAN+rVV10", "starting_structure": "a measured one from the Crystallography Open Database"}, "ground_state": {"method": "r²SCAN+rVV10", "program": "dft", "energy_above_hull_meV_per_atom": 237, "magnetic_order": "none"}, "notes_on_the_results": {"notes": ["Every transition is moved up by 0.83 eV, which makes the least direct gap 3.67 eV, as in HSE06. That is also its band gap, to within 0.02 eV.", "The transition across r²SCAN+rVV10's least direct gap, at a point near k = (0.39, −0.18, 0.26), is weak: its Kane energy 2|p|²/m is 0.40 eV, as a mean over polarisations. The first transition at that point whose mean Kane energy is 1 eV or more lies 1.36 eV higher. But absorption is strong just above that gap, so the transition across the least direct gap doesn't describe the edge.", "Some polarisation reaches 1 per μm at 3.67 eV, and each has done so by 4.23 eV. But they don't all reach it at once until 4.58 eV.", "Up to 11 eV, the mean ε₂, smoothed by 0.1 eV, has 7 peaks, of which the lowest in energy and the most prominent are 0.94 at 3.8 eV, 2.6 at 5.1 eV, 3.8 at 5.7 eV and 3.2 at 6.3 eV.", "The remaining notes are on the crystal's structure and ground state.", "Its volume ends 7% smaller than in the measured structure from which it began. The calculation leaves out thermal and zero-point expansion."]}, "run_times": {"this_property": ["HSE06 single point with band energies (76 atoms, 12 k-points, bands at 8 k-points): 78 s on 32 vCPUs (Intel Xeon).", "r²SCAN+rVV10 single point with independent-particle optics (76 atoms, 24 k-points, 300 bands, k·p interpolation between the k-points): 71 s on 16 vCPUs (Intel Xeon).", "r²SCAN+rVV10 single point with independent-particle optics (76 atoms, 24 k-points, 1 k-point for the optics, 105 empty bands): 77 s on 16 vCPUs (Intel Xeon).", "Together these used 81 vCPU-minutes."]}}